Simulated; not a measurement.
{"formula": "EuSb2F12", "space_group": "C2", "property": "orbital make-up of the electronic states", "method": {"name": "r²SCAN+rVV10, with Löwdin's projections of the states", "program": "our DFT code", "known_error": "In our tests on 61 crystals, our DFT code and VASP agreed within 0.05 eV on a centre and 1 point on a share nine times in ten, but another choice of orbitals often changes a share by 10 to 60% of itself, and typically moves a centre by 0.1 eV, or by 0.3 for an early metal's d and 0.7 for a metal's p."}, "notes": ["Our DFT code projects the states on free atoms' orbitals, made orthogonal by Löwdin's method, and our own script averages over energy, so counts and shares are approximate.", "A shell's centre is the mean energy of the middle 80% of its filled states, over all its element's atoms, and its marks are the means around their 10% and 90% points. Its count includes its share of the bonds, so a formally empty shell has one too.", "What a shell has below the lowest energy that is counted, as in the 2s bands of N, O and F, is left out, so its count can be short.", "Energies are from the Fermi level, and states are counted down to −12 eV, or −17 for Sb 5s. A shell may have gaps between its marks, so its centre is a mean and needn't be a level. Weight in a distant band can pull a mark far out, and the centre too.", "Densities of states are of both spins, and are converged to about 5%, except beside narrow peaks and in dips. Those at the Fermi level are averaged over about 0.1 eV, so beside a steep edge they take in its tail.", "The rest of the states lies in shells that aren't named, such as most elements' outer s, or in no orbital, as between the atoms. Most metals' empty p shells aren't projected on, so their neighbours' counts and shares take in part of that weight.", "The d shell of Eu is wide enough to take in part of the neighbours' states, so its weight in the filled states and at the Fermi level can be too high.", "These states are calculated without spin–orbit coupling, which would split Eu 4f and Sb 5p.", "The remaining notes are on the crystal's structure and ground state.", "r²SCAN can make the volume of a compound of divalent Eu 5% too small.", "Going by its formulas, the lowest mixture of competing phases holds more trivalent Eu than the crystal does. r²SCAN binds that ion too weakly, and so puts the crystal too low against that mixture, by up to about 40 meV per atom."], "caution": "Some of these results are doubtful; see the notes after them.", "structure": {"cell": {"a": 5.224, "b": 8.94, "c": 9.694, "beta": 100.84}, "sites": [["Eu", "2a", 0, 0, 0], ["Sb", "4c", 0.0976, 0.6649, 0.2823], ["F", "4c", 0.0753, 0.5161, 0.8525], ["F", "4c", 0.1094, 0.8031, 0.8515], ["F", "4c", 0.1657, 0.1781, 0.8524], ["F", "4c", 0.183, 0.6545, 0.6241], ["F", "4c", 0.2, 0.0117, 0.6247], ["F", "4c", 0.2295, 0.3262, 0.6215]], "relaxed_in": "r²SCAN+rVV10", "starting_structure": "a guess, made by putting other elements into another crystal's structure, and relaxing or resizing it with learned potentials"}, "values": {"filled_shells": {"Eu 5d": {"electrons_per_atom": 0.6, "centre_eV": -8.09, "lower_mark_eV": -9.5, "upper_mark_eV": -6.9}, "Eu 4f": {"electrons_per_atom": 6.9, "centre_eV": -0.12, "lower_mark_eV": -0.2, "upper_mark_eV": 0.0}, "Sb 5s": {"electrons_per_atom": 0.7, "centre_eV": -12.41, "lower_mark_eV": -12.5, "upper_mark_eV": -10.3}, "Sb 5p": {"electrons_per_atom": 0.8, "centre_eV": -9.23, "lower_mark_eV": -9.6, "upper_mark_eV": -7.5}, "F 2p": {"electrons_per_atom": 5.4, "centre_eV": -7.13, "lower_mark_eV": -9.2, "upper_mark_eV": -5.9}}, "states_at_the_fermi_level_per_eV_per_atom": 0.18, "mean_states_per_eV_per_atom_in_ranges_from_the_fermi_level": {"−1.5 to 0 eV": 0.31, "−0.3 to 0 eV": 1.56, "0 to 0.3 eV": 0.052, "0 to 1.5 eV": 0.18}, "shares_at_the_fermi_level_percent": {"Eu 4f": 96, "F 2p": 2, "Sb 5s": 1, "the rest": 1}, "states_at_the_fermi_level_per_eV_per_atom_of_its_element": {"Eu 5d": 0.002, "Eu 4f": 2.6, "Sb 5s": 0.018, "Sb 5p": 0.001, "F 2p": 0.003}}, "ground_state": {"method": "r²SCAN+rVV10", "program": "our DFT code", "energy_above_hull_meV_per_atom": 51, "magnetic_order": "ferromagnetic", "kind_of_order_is_decided_in_this_method": false}, "notes_on_the_results": {"notes": ["Averaged over about 0.1 eV, the curve that gives the ranges' means has 0.965 at its own Fermi level, so the figures at the Fermi level depend much on how the states are smeared and sampled.", "Within 1.5 eV of the Fermi level the density of states, per eV and atom and averaged over about 0.1 eV, is highest (2.00) at −0.10 eV. It stays above half of that from −0.23 to −0.03 eV. Unaveraged, it is under 0.002, as in a gap or a very light band, from about −5.73 to −0.28 eV.", "The remaining notes are on the crystal's structure and ground state.", "The crystal's relaxation moved far from the starting structure.", "The crystal's relaxation began in space group P1 with 15 atoms in the primitive cell, and ended within 0.03 Å of the higher symmetry of space group C2.", "The magnetic order is undecided, since the lowest states are too close to rank with confidence.", "r²SCAN puts europium's filled 4f states too high, which often closes a gap, and then makes its magnetic order unreliable. In that functional the crystal's electrons nearly fill whole bands, so the real one may well be a semiconductor.", "r²SCAN+rVV10 can choose the wrong magnetic order in a metal."]}, "run_times": {"this_property": ["Our DFT code, r²SCAN+rVV10 single point with density of states (15 atoms, 256 k-points, 1,575-point k-mesh for the density of states, spin-polarised): 7.5 min on 16 vCPUs (Intel Xeon)."]}}